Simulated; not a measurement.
{"formula": "RuS2", "space_group": "Pa-3", "property": "point defect", "of": {"defect": "Br on S's site"}, "method": {"name": "HSE06 supercell at one k-point, with the atoms held where r²SCAN left them after a search in PBEsol, and corrected for its size", "program": "VASP 6.6.1, with our DFT code for the band gap and the permittivities, and pydefect 0.10.1 for the correction", "known_error": "Twenty donors' levels were 0.13 eV from measured ones on average, but the eight deeper than 0.1 eV were 0.3 off and the worst 1.2."}, "notes": ["Charges from +1 to −1 were calculated, in a supercell of 48 atoms whose images lie 9.8 Å apart. There, at one mean-value k-point, away from Γ, VASP relaxed eight defect structures with PBEsol, and then, with r²SCAN, the best at each charge that the defect held. A relaxation stops, often at its first step in the second functional, once it is predicted to gain under 4 meV more in the first or 8 meV in the second, and that gain is counted. One that runs out of steps may have up to 50 meV left. The size correction (after Kumagai and Oba) uses a static permittivity of 17.5.", "Only the nearest neighbours are listed, so longer bonds may be left out."], "caution": "Some of these results are doubtful; see the notes after them.", "values": {"host_band_gap_eV": 1.73, "stable_charges": [1, 0], "further_charges_may_be_stable": true, "transition_levels": [{"charges": "+1/0", "above_valence_band_eV": 1.61, "below_conduction_band_eV": 0.13}]}, "structure": {"cell": {"a": 5.632}, "sites": [["Ru", "4a", 0, 0, 0], ["S", "8c", 0.3879, 0.3879, 0.3879]], "relaxed_in": "r²SCAN", "starting_structure": "a measured one from the Crystallography Open Database"}, "ground_state": {"method": "r²SCAN", "program": "our DFT code", "energy_above_hull_meV_per_atom": 0, "magnetic_order": "none"}, "notes_on_the_results": {"notes": ["VASP then ran HSE06 on three of the defect's structures and on the perfect cell, with the atoms held. Those are the states that were stable in r²SCAN or might become so, and the hybrid hasn't tested any other charge. The valence-band top is the perfect cell's highest level, moved by r²SCAN's step from its k-point to the true top, and the gap of 1.7 eV is HSE06's by our DFT code.", "As the Fermi level rises through the gap, the defect's charge goes from +1 to 0. (+1/0) lies 1.61 eV above the valence-band top and 0.13 eV below the conduction-band bottom. No negative state was found to be stable in the gap (though the crossing (0/−1) lies only 0.44 eV inside the conduction band).", "Counting from the valence-band top, the study from r²SCAN's energies, in the same gap, has (+1/0) at 1.57 eV.", "At a charge of +1, it has 3 Ru at 2.42 Å and 1 S at 2.43 Å, where S had 1 S at 2.19 Å and 3 Ru at 2.36 Å. At a charge of 0, with one unpaired electron and 44% of the atoms' spin on one S, it has 3 Ru at 2.43 Å and 1 S at 2.60 Å, where S had 1 S at 2.19 Å and 3 Ru at 2.36 Å.", "At a charge of −1, HSE06 leaves a force of 0.8 eV/Å, net of any in the perfect cell, on an atom of a localised state that misses being stable by 0.44 eV, so that state might gain up to some tenths of an eV by relaxing.", "At a charge of −1 the extra electrons spread widely from each of the search's usual starting structures that settled in PBEsol, whose conduction band lies too low. So four distorted starting structures were relaxed again at a k-point where that band lies 0.73 eV higher. None gave a settled structure with those electrons localised in the gap. A DX centre isn't ruled out.", "The remaining notes are on the crystal's structure and ground state.", "An estimate puts this formula's other structure higher. It rests on a stored DFT result in ABINIT's r²SCAN, shifted by a fit to the scale of our DFT code's r²SCAN. Only the shift depends on a structure that a learned potential relaxed.", "At its size, the gap in r²SCAN is typically 20 to 40% too narrow, by our tests, and can be under half the real one."]}, "run_times": {"this_property": ["Our DFT code, r²SCAN single point (12 atoms, 54 k-points): 6 s on 4 vCPUs (AMD EPYC).", "Our DFT code, HSE06 single point with band energies (12 atoms, 5×5×5 k-mesh, bands at 3 k-points): 54 s on 16 vCPUs (AMD EPYC).", "Our DFT code, r²SCAN single point with band energies (12 atoms, 5×5×5 k-mesh, bands at 4 k-points): 6 s on 4 vCPUs (AMD EPYC).", "Our DFT code, r²SCAN DFPT Γ-point phonons, permittivity and Born charges with their ground state (12 atoms, 128 k-points, further k-points of its own for the field's response): 30 s on 16 vCPUs (AMD EPYC).", "pydefect, finite-size charge corrections, 10 runs: 2 to 4 s each on 4 vCPUs (AMD EPYC), summing to 28 s.", "Its runs, timed or not, include those on the perfect crystal, and the semilocal search for the defect's structures."]}}